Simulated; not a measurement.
{"formula": "La7MnCl12", "space_group": "R-3", "property": "altermagnetism and spin splitting", "method": {"name": "r²SCAN+rVV10", "program": "dft", "known_error": "Its classing of a given order agreed with a second analysis for all 137 antiferromagnets in our tests, so it is as sure as the calculated order and structure."}, "notes": ["These values belong to the calculated collinear order, which may well not be the real one, and another order would have others.", "The remaining notes are on the crystal's structure and ground state.", "Without a U, the gap in r²SCAN+rVV10 of a compound with moments on an open d shell can be several times too narrow.", "r²SCAN+rVV10 can choose the wrong magnetic order, or give one to a crystal that really has none."], "values": {"is_altermagnet": false, "largest_spin_moment_within_a_sphere_μB": 0.55}, "structure": {"cell": {"a": 14.817, "c": 10.129}, "sites": [["La", "3a", 0, 0, 0], ["La", "18f", 0.036, 0.1663, 0.3446], ["Mn", "3b", 0, 0, 0.5], ["Cl", "18f", 0.0233, 0.5746, 0.1635], ["Cl", "18f", 0.0405, 0.1756, 0.8432]], "relaxed_in": "r²SCAN+rVV10", "starting_structure": "a calculated one from the Alexandria database"}, "ground_state": {"method": "r²SCAN+rVV10", "program": "dft", "energy_above_hull_meV_per_atom": 95, "magnetic_order": "antiferromagnetic", "kind_of_order_is_decided_in_this_method": false}, "notes_on_the_results": {"notes": ["In the calculated order, spins are opposed in all of the Mn–Mn pairs at 9.20 Å and in all at 10.13 Å. The real crystal's pattern can be another.", "It isn't an altermagnet, since a translation takes one spin's atoms to the other's, which makes the two spins' bands the same at every k-point. None of the orders that were searched is one."]}}